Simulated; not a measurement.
{"subject": "Diffusion of one Ir adatom on hydroxylated monoclinic HfO₂(-111), with 2.3 terminal OH and 2.3 bridging OH per nm²", "series": ["Adatoms on hydroxylated monoclinic HfO₂(-111), with 2.3 terminal OH and 2.3 bridging OH per nm², in which the adatom changes"], "substrate": "The cell has Hf₃₆H₁₂O₇₈ and one adatom, in 11.87 × 12.09 Å at 114°, and is 26.8 Å high. The slab was cut from the bulk crystal, with 3 trilayers, of which the lowest is held. Water was split on it, at places that were sought with the learned potential PET-MAD and ranked in r²SCAN+rVV10. Its back has the same ending, which is held too. Its lattice constants are r²SCAN+rVV10's. A terminal OH can lean over to bridge two Hf at almost no change of energy, so an adsorbate can move it. On the like face of ZrO₂ every OH is bridging. The clean slab was relaxed in each semilocal method, also from one random shake, which found nothing lower by over 0.02 eV.", "method": {"r²SCAN+rVV10": "Plane-wave PAW in the DFT code, with a cutoff of 570 eV (the middle of a smooth one), 2 × 2 k-points centred on Γ, Gaussian smearing of 0.01 eV extrapolated to zero, and a dipole correction. Spin is collinear, with a free moment. Each site and saddle is converged to 0.03 eV/Å on DFT's own forces, and each saddle's DFT curvature along its path is negative or nearly zero, unless a doubt says otherwise. Forces had an SCF tolerance of 1e-6 eV an atom, which is looser than the default. Each energy had the default, and the program's search for lower electronic states.", "rev-vdW-DF2": "Converged in the same way in the same cell, with a cutoff of 510 eV. Its points began at r²SCAN+rVV10's, and it had no search of its own for other sites or paths.", "PBEsol": "Converged in the same way in the same cell, with a cutoff of 510 eV. Its points began at r²SCAN+rVV10's, and it had no search of its own for other sites or paths.", "HSE06+D3(BJ)": "Single points on r²SCAN+rVV10's structures, at 510 eV, with the search for lower electronic states. D3 has its published weights, under which its coefficients can jump along a path, so the barriers are HSE06's without it. Only each route's highest saddle was repeated.", "search": "The learned potential PET-MAD-S v1.6.0, corrected to this case's 274 r²SCAN+rVV10 points, proposed the structures. From 30 unlike places it found 37 sites and traced 72 paths between sites. Exchange with the surface's atoms isn't covered. Every energy here is DFT's, but which sites a saddle joins, and the stability of each point in other directions, rest on that corrected potential. Two uncorrected potentials also relaxed starts on and between the surface's caps. DFT tried 4 proposals of theirs, which gave no site under the lowest until then. Routes that stop at a minimum beneath the surface weren't sought.", "left_out": "The energies have no zero-point or thermal part, and no spin–orbit coupling. The cell is neutral, and the surface has no defects but those named."}, "known_errors": ["Against 87 measured barriers on flat faces, mostly of metals, r²SCAN+rVV10's median error is 26% (0.08 eV), more often too high than too low, which misses our mark of 20%. Between cases that share an adatom or a substrate and differ by over 0.1 eV, it has the right order in 169 of 186 pairs, with a mean error of 47% of the mean difference. The measurements have errors too, and those of different laboratories sometimes differ severalfold. Only 9 of them aren't on metals (Ge(001), Si(001), TiO2(110), graphene), and there the median error is 31% (0.09 eV), or 26% in PBEsol.", "Against 26 measured adsorption energies of metal atoms, nearly all on metals, r²SCAN+rVV10's median error is 26% (0.53 eV; always guessing the measured median gives 15%), and it binds too strongly in 21. That misses our mark of 10%.", "A harder search from other starts, begun on another potential, was made for 19 random cases of this sort (4 slower ones, on the less symmetric faces above all, had not ended, and may do worse). It changed 1 of 18 barriers by over 0.03 eV (+0.12 eV), and 3 more had a value in only one of the searches. Rearranged structures are only met by chance, and it met one over 0.1 eV below the usual search's lowest in 4 of those cases. In one its lowest site was 0.1 eV (3%) lower.", "Thicker or wider slabs of this sort weren't tried with an adatom."], "meanings": "An adsorption energy is from the clean slab and the free atom, and is negative where the atom binds. A barrier for hopping is the highest saddle on the lowest route that was found from the adatom's lowest site to a copy of it, less that site's energy. A structure counts as rearranged, and not as a site, if an atom of the slab has left its place, or if the adatom lies over 2 Å below where it would touch the slab from above (by covalent radii). The capping O isn't counted in that height, so a site may lie between the caps or under them. At a site no such O has come off the slab. Hydrogen isn't counted in that height, and at a site the hydrogens may have turned, and one may have left its atom, by up to 4.2 Å.", "doubts": ["Some of these results are doubtful; see the notes after them."], "energies_eV": {"adsorption energy": {"r²SCAN+rVV10": -4.19, "rev-vdW-DF2": -4.22, "PBEsol": -4.711, "HSE06+D3(BJ)": -3.851}}, "not_found": ["r²SCAN+rVV10 has no barrier for hopping in the easiest direction, as its search ended with no route whose site and highest saddle it had both matched to converged ones."], "agreement_between_methods": ["The adsorption energy spans 0.860 eV among these 4 methods, or 20% of their mean size.", "They agree on the sign of each energy that more than one of them gives."], "sites_and_saddles_in_r²SCAN+rVV10": {"lowest site": {"nearest_neighbours_A": "1 H at 1.57, 1 O at 1.96, 1 O at 2.00, 1 O at 2.26, 1 H at 2.47, 1 Hf at 2.76, 1 Hf at 2.96", "height_over_the_clean_slab's_outermost_atom_A": -0.42, "most_displaced_atom_of_the_slab_but_any_H_that_keeps_its_bond": "H, by 1.78 Å, with its neighbours 1 Ir at 1.57 Å", "adatom's_Bader_charge_e": 0.55, "adatom's_Hirshfeld_moment_muB": 0.79, "cell's_moment_muB": 1.0, "highest_filled_and_lowest_empty_level_at_the_sampled_k_points_from_the_vacuum_eV": {"r²SCAN+rVV10": [-5.3, -3.83], "HSE06+D3(BJ)": [-6.03, -3.14]}, "atoms_around_the_adatom_A": "Ir 0.00 0.00 0.00; H 0.74 -0.61 1.24; O -0.57 -1.72 -0.76; O 0.94 1.76 0.10; O -0.87 0.79 -1.93; H 1.75 1.64 0.61; Hf 1.12 1.37 -2.12; Hf -2.20 -0.87 -1.77; O 1.51 -0.61 -2.80; Hf 0.52 -2.59 -2.32; O 3.11 0.96 -1.46; O -3.27 1.05 -1.31; O 2.34 -2.63 -1.31; O -0.05 3.19 -2.05; O -1.19 -1.67 -3.29; Hf -2.05 2.62 -2.04"}}, "clean_surface": {"band_edges_on_a_Γ_centred_2x2_mesh_from_the_vacuum_eV": {"r²SCAN+rVV10": [-7.01, -2.15], "HSE06+D3(BJ)": [-7.74, -1.76]}, "the_same_at_the_k_points_of_the_adatom's_runs,_which_can_miss_the_edges": {"r²SCAN+rVV10": [-7.01, -2.15], "HSE06+D3(BJ)": [-7.74, -1.76]}}, "free_atom": {"moment_muB": {"r²SCAN+rVV10": 3.0, "rev-vdW-DF2": 3.0, "PBEsol": 3.0, "HSE06+D3(BJ)": 3.0}}, "notes_on_the_results": {"doubts": ["The search in r²SCAN+rVV10 stopped at its limit of paths or time, with rival routes untraced, so a barrier may be too high.", "At the lowest site one O–H bond has gone from 0.99 to 2.63 Å, with that H 1.57 Å from the adatom. So the adsorption energy includes a partial or whole reaction with the surface, and a hop may break and remake such bonds."]}, "run_times": ["r²SCAN+rVV10 relaxation of a clean slab (126 atoms): 863 s on 16 vCPUs (AMD EPYC).", "search for sites and paths on the learned potential PET-MAD-S v1.6.0 (127 atoms): 9,892 s on 16 vCPUs (Intel Xeon).", "r²SCAN+rVV10 single points that steer the search in the DFT code, 33 runs (127 atoms): 464 to 2,183 s each on 16 vCPUs (AMD EPYC, AMD EPYC 9755, Intel Xeon, Intel Xeon 6975P-C, Intel Xeon Platinum 8488C).", "search for sites and paths on the learned potential PET-MAD-S v1.6.0, corrected to the DFT points so far, 7 runs (127 atoms): 15,188 to 22,413 s each on 16 vCPUs (AMD EPYC, Intel Xeon).", "r²SCAN+rVV10 points that settle a minimum, and its search for lower states, in the DFT code, 2 runs (127 atoms): 2,124 to 2,484 s each on 16 vCPUs (AMD EPYC, Intel Xeon).", "r²SCAN+rVV10 points that settle a saddle, and its search for lower states, in the DFT code, 3 runs (127 atoms): 600 to 1,998 s each on 16 vCPUs (AMD EPYC, Intel Xeon).", "r²SCAN+rVV10 points that settle a saddle, and its search for lower states, in the DFT code, 12 runs (127 atoms): 58 to 255 s each on one H100.", "r²SCAN+rVV10 points that settle a minimum, and its search for lower states, in the DFT code, 9 runs (127 atoms): 94 to 280 s each on one H100.", "search for sites between the caps, on the learned potential PET-MAD-S v1.6.0 (127 atoms): 312 s on 16 vCPUs (Intel Xeon).", "search for sites between the caps, on the learned potential PET-OMat-S v1.0.0 (127 atoms): 245 s on 16 vCPUs (AMD EPYC).", "r²SCAN+rVV10 single points that steer the search in the DFT code, 23 runs (127 atoms): 19 to 56 s each on one H100.", "r²SCAN+rVV10 single point of a clean slab, with the search for lower states, in the DFT code (126 atoms): 484 s on 16 vCPUs (AMD EPYC).", "r²SCAN+rVV10 states of a free atom in the DFT code (1 atoms): 242 s on 8 vCPUs (AMD EPYC).", "r²SCAN+rVV10 single point of a clean slab, for its band edges, in the DFT code (126 atoms): 13 s on one H100.", "rev-vdW-DF2 relaxation of a clean slab, 2 runs (126 atoms): 15 to 28 s each on one H100.", "rev-vdW-DF2 points that settle a minimum, and its search for lower states, in the DFT code, 2 runs (127 atoms): 45 to 55 s each on one H100.", "PBEsol relaxation of a clean slab, 2 runs (126 atoms): 20 to 24 s each on one H100.", "PBEsol points that settle a minimum, and its search for lower states, in the DFT code, 2 runs (127 atoms): 65 to 83 s each on one H100.", "rev-vdW-DF2 single point of a clean slab, with the search for lower states, in the DFT code (126 atoms): 16 s on one H100.", "rev-vdW-DF2 states of a free atom in the DFT code (1 atoms): 81 s on 8 vCPUs (AMD EPYC).", "PBEsol single point of a clean slab, with the search for lower states, in the DFT code (126 atoms): 23 s on one H100.", "PBEsol states of a free atom in the DFT code (1 atoms): 33 s on 8 vCPUs (AMD EPYC).", "HSE06+D3(BJ) single point of a clean slab, with the search for lower states, in the DFT code (126 atoms): 91 s on one H100.", "HSE06+D3(BJ) states of a free atom in the DFT code (1 atoms): 86 s on 8 vCPUs (AMD EPYC).", "HSE06+D3(BJ) single point of a clean slab, for its band edges, in the DFT code (126 atoms): 14 s on one H100.", "HSE06+D3(BJ) single points, with the search for lower states, in the DFT code (127 atoms): 99 s on one H100."]}